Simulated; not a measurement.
{"formula": "MgCdS2", "space_group": "R3m", "property": "quasiparticle band gap", "method": {"name": "G₀W₀ from r²SCAN, without phonons or spin–orbit coupling, but for the values that name the coupling", "program": "dft", "known_error": "In our tests on 44 semiconductors without heavy atoms, none an oxide, G₀W₀ from r²SCAN missed the measured band gap by 0.15 eV on average, and was more often too wide."}, "notes": ["For the gap with spin–orbit coupling, each band edge is moved as the coupling moves it in r²SCAN.", "Excitons absorb light below this gap: by some tens of meV in a covalent semiconductor, by up to several tenths of an eV in an oxide, and by 1 to 4 eV where molecular ions or separate groups, such as NO₂⁻ or VO₄³⁻, hold them.", "The DFT code gives the quasiparticle levels, and our own scripts extrapolate them in plane waves and k-points and interpolate them onto a denser mesh of k-points."], "structure": {"cell": {"a": 4.082, "c": 19.971}, "sites": [["Mg", "3a", 0, 0, 0], ["Cd", "3a", 0, 0, 0.4981], ["S", "3a", 0, 0, 0.3707], ["S", "3a", 0, 0, 0.8775]], "relaxed_in": "r²SCAN", "starting_structure": "a calculated one from the Alexandria database"}, "values": {"band_gap_eV": 3.47, "gap_type": "direct", "valence_top_at": "Γ", "conduction_bottom_at": "Γ", "least_direct_gap_eV": 3.47, "numerical_error_eV": 0.06, "quasiparticle_weight_at_valence_top": 0.78, "quasiparticle_weight_at_conduction_bottom": 0.82, "gap_between_the_same_states_in_r²SCAN_eV": 2.42, "gap_between_the_same_states_with_bare_exchange_eV": 8.9, "band_gap_with_spin_orbit_eV": 3.45, "least_direct_gap_with_spin_orbit_eV": 3.45}, "ground_state": {"method": "r²SCAN", "program": "dft", "energy_above_hull_meV_per_atom": 20, "band_gap_eV": 2.42, "magnetic_order": "none"}, "notes_on_the_results": {"notes": ["On 64 k-points, with the screening and the empty bands cut off at 100 eV, G₀W₀'s gap is an unconverged 3.25 eV. Extrapolating the mesh, from 32 and 64 points, changes that by +0.04 eV. Extrapolating the basis, by runs with harder PAW files and cutoffs of up to 400 eV on a coarser mesh, and by a remainder that is fitted to higher cutoffs in small cells, changes it by +0.19 eV. The numerical error is about ±0.06 eV, mostly from the basis.", "Spin–orbit coupling changes r²SCAN's gap by under 0.02 eV."]}, "run_times": {"this_property": ["G₀W₀@r²SCAN quasiparticle energies with their ground state, 6 runs (4 atoms): from 7 s (4 k-points, 239 bands, 100 eV screening cutoff) to 54 s (4 k-points, 1,766 bands, 400 eV screening cutoff) on 4 vCPUs (Intel Xeon), summing to 2.3 min.", "r²SCAN single point with band energies (4 atoms, 108 k-points, bands at 10 k-points): 6 s on 4 vCPUs (Intel Xeon).", "r²SCAN+SOC single point with band energies (4 atoms, 108 k-points, with a search for the band edges over many further k-points): 4 s on 16 vCPUs (AMD EPYC).", "Together these used 11 vCPU-minutes."]}}